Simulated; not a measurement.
{"formula": "BaYCuS3", "space_group": "Cmcm", "property": "Seebeck coefficient against doping and temperature", "of": {"carriers": "electrons"}, "method": {"name": "Boltzmann equation at a constant relaxation time, on HSE06's bands with spin–orbit coupling, as our own script fitted them to its levels and r²SCAN's", "program": "The DFT code and BoltzTraP2 26.3.1", "known_error": "In our only tests with gaps over 1 eV in r²SCAN, on three oxides and TiCoSb, whose gaps reach 2.2 eV, it fell short of all 14 measured coefficients, typically by a third. Our checks add no k-points between the lines that a note describes, so a value can occasionally be off by several times what they show, above all where many bands cross near an edge, as in a supercell."}, "notes": ["Each mass is that of one parabolic band with as many electrons and the same conductivity or Seebeck coefficient.", "The values without an axis are for grains of all orientations side by side.", "While one sign of carrier conducts, the coefficient depends on how the relaxation time changes with energy, and not on its length. The second set of values has scattering in proportion to the density of states, which in doped crystals missed measurements by more, nearly always falling short, and sometimes had the wrong sign.", "The highest power factor is sought among the dopings of 10¹⁷ to 10²¹ per cm³ that give the coefficient the carriers' own sign, and leave the Fermi level within 0.5 eV of the gap.", "Doping only moves the Fermi level in the static crystal's bands, which is crude at 10²¹ per cm³. Phonon drag and polarons are left out, and whether the crystal can be so doped or so heated isn't calculated.", "The remaining notes are on the crystal's structure and ground state.", "r²SCAN puts Cu's and Ag's filled d levels too high, so such a compound's gap is typically 0.6 to 1.1 eV too narrow, and can close."], "caution": "Some of these results are doubtful; see the notes after them.", "structure": {"cell": {"a": 4.012, "b": 13.524, "c": 10.242}, "sites": [["Ba", "4c", 0, 0.256, 0.25], ["Y", "4a", 0, 0, 0], ["Cu", "4c", 0, 0.5322, 0.25], ["S", "4c", 0, 0.9347, 0.25], ["S", "8f", 0, 0.3687, 0.5644]], "relaxed_in": "r²SCAN", "starting_structure": "a calculated one from the Materials Project"}, "values": {"net_doping_per_cm3": [1e+18, 1e+19, 1e+20, 1e+21], "seebeck_coefficient_microvolt_per_K": {"300 K": [-425, -232, -79, null], "600 K": [-515, -319, -141, null], "900 K": [-569, -372, -185, null]}, "seebeck_coefficient_with_scattering_by_density_of_states_microvolt_per_K": {"300 K": [-381, -191, -53, null], "600 K": [-468, -273, -103, null], "900 K": [-520, -323, -141, null]}, "seebeck_coefficient_by_axis_microvolt_per_K": {"a": {"300 K": [-425, -232, -80, null], "600 K": [-516, -320, -142, null], "900 K": [-571, -374, -188, null]}, "b": {"300 K": [-425, -233, -79, null], "600 K": [-515, -319, -140, null], "900 K": [-568, -370, -183, null]}, "c": {"300 K": [-423, -231, -78, null], "600 K": [-512, -316, -138, null], "900 K": [-565, -368, -181, null]}}, "conductivity_over_relaxation_time_1e18_per_ohm_m_s": {"300 K": [0.052, 0.52, 5.0, null], "600 K": [0.051, 0.51, 5.0, null], "900 K": [0.05, 0.5, 4.9, null]}, "conductivity_over_relaxation_time_by_axis_1e18_per_ohm_m_s": {"a": {"300 K": [0.084, 0.84, 8.2, null], "600 K": [0.083, 0.83, 8.2, null], "900 K": [0.082, 0.82, 8.1, null]}, "b": {"300 K": [0.039, 0.39, 3.8, null], "600 K": [0.039, 0.39, 3.8, null], "900 K": [0.038, 0.38, 3.7, null]}, "c": {"300 K": [0.032, 0.32, 3.1, null], "600 K": [0.031, 0.31, 3.0, null], "900 K": [0.03, 0.3, 2.9, null]}}, "fermi_level_above_the_conduction_band_bottom_eV": {"300 K": [-0.06, 0.0, 0.13, null], "600 K": [-0.18, -0.06, 0.11, null], "900 K": [-0.32, -0.14, 0.08, null]}, "conductivity_mass_in_electron_masses": {"300 K": [0.54, 0.54, 0.56, null], "600 K": [0.55, 0.56, 0.57, null], "900 K": [0.57, 0.57, 0.58, null]}, "seebeck_mass_in_electron_masses": {"300 K": [0.59, 0.59, 0.6, null], "600 K": [0.59, 0.59, 0.6, null], "900 K": [0.6, 0.6, 0.61, null]}, "highest_power_factor_over_relaxation_time_1e10_W_per_m_K2_s": {"300 K": 3.5, "600 K": 9.9, "900 K": 18}, "doping_at_that_power_factor_per_cm3": {"300 K": 4e+19, "600 K": 1e+20, "900 K": 2e+20}, "seebeck_coefficient_at_that_power_factor_microvolt_per_K": {"300 K": -128, "600 K": -131, "900 K": -132}, "gap_of_these_bands_eV": 2.11}, "ground_state": {"method": "r²SCAN", "program": "dft", "energy_above_hull_meV_per_atom": 0, "magnetic_order": "none"}, "notes_on_the_results": {"notes": ["The bands are r²SCAN's, corrected by a fit to HSE06's own levels at 39 k-points. Near the edges the fit misses a point that is left out of it by about 6 meV, on average.", "The bands have a gap of 2.11 eV, against a gap of 1.41 eV in r²SCAN with spin–orbit coupling.", "Within 0.3 eV of their bottom, the conduction bands have minima at the zone-boundary point k = (0, 1, 0) (one valley). Here k is in the reciprocal axes of the conventional cell. Valleys with a barrier of under 15 meV between them count as one. Where two bands cross, the interpolation can make the crossing look like a valley.", "The sums count the calculated bands' states within 1.2 eV of the band edges, with BoltzTraP2's limit on the Fermi function's argument (fd._FD_XMAX) set to 60. For the second set, our script finds the mean squared velocity at each energy in bins of 0.005 meV, on up to eight randomly shifted k-meshes.", "BoltzTraP2 interpolated the bands from 361 k-points that symmetry leaves distinct, and misses further points near the edges by about 1 meV. The crystal's lattice planes lie up to 10.2 Å apart, so each k-point near a band edge was put on a line of 12 across the zone, at right angles to those planes. As a check, the sums were repeated with lines of half as many, and with a Fourier series that is smoother from one line to the next, each time with other random shifts. That changes the given tables of Seebeck coefficients and conductivities by 5% or less, with a coefficient's size taken as at least 86 μV/K and at most 500.", "A null Seebeck coefficient at one doping is where the Fermi level would lie over 0.5 eV beyond the gap, which wasn't calculated."]}, "run_times": {"this_property": ["r²SCAN+SOC single point with band energies, 8 runs (12 atoms, 48 k-points): from 10 s (bands at 5 k-points) to 2.9 min (bands at 104 k-points) on 16 vCPUs, summing to 7.4 min.", "Gaussian-process model of a hybrid's correction to the bands, 3 runs: 1 s each on 4 vCPUs (Intel Xeon), summing to 3 s.", "HSE06+SOC single point with band energies, 2 runs (12 atoms, 20 k-points, light settings): 2.2 min (bands at 12 k-points) and 3.0 min (bands at 18 k-points) on 16 vCPUs (AMD EPYC).", "BoltzTraP2, band interpolation and Boltzmann transport, 3 runs (12 atoms, 9 bands): from 9 s (361 irreducible k-points) to 11 s (251 irreducible k-points) on 4 vCPUs (AMD EPYC), summing to 30 s.", "BoltzTraP2, band interpolation and search for valleys (12 atoms, 9 bands, 159 irreducible k-points): 3 s on 4 vCPUs (AMD EPYC).", "Together these used 3.4 vCPU-hours."]}}